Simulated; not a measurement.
{"formula": "Ba2MgAu4Sb3", "space_group": "P-4m2", "property": "electric field gradients and quadrupole couplings", "method": {"name": "r²SCAN+rVV10", "program": "dft", "known_error": "These runs use's own PAW data, which differ from the ground state's."}, "notes": ["The gradients are for atoms at rest. Vzz is the tensor's principal value of largest size. A coupling is the size of eQVzz/h, for the isotope's tabulated quadrupole moment Q (Stone, IAEA, INDC(NDS)-0833, 2021). A site's number counts its element's sites in the structure's order.", "Spin–orbit coupling is left out, which can move the gradients at and beside Au and Sb. In our tests it moved some heavy elements' by next to nothing, and Bi's in Bi₂Se₃ by over half."], "caution": "Some of these results are doubtful; see the notes after them.", "values": {"sites": {"Ba": {"Vzz_1e21_V_per_m2": -3.75, "asymmetry": 0.91, "isotope": "137Ba", "quadrupole_coupling_size_MHz": 21.4, "highest_NQR_line_MHz": 12.1}, "Mg": {"Vzz_1e21_V_per_m2": -0.58, "asymmetry": 0.0, "isotope": "25Mg", "quadrupole_coupling_size_MHz": 2.81, "highest_NQR_line_MHz": 0.844}, "Au1": {"Vzz_1e21_V_per_m2": -9.46, "asymmetry": 0.0, "Vzz_axis": "along c", "isotope": "197Au", "quadrupole_coupling_size_MHz": 125, "highest_NQR_line_MHz": 62.6}, "Au2": {"Vzz_1e21_V_per_m2": -6.45, "asymmetry": 0.0, "Vzz_axis": "along c", "isotope": "197Au", "quadrupole_coupling_size_MHz": 85.3, "highest_NQR_line_MHz": 42.7}, "Au3": {"Vzz_1e21_V_per_m2": 12.7, "asymmetry": 0.16, "Vzz_axis": "at right angles to c", "isotope": "197Au", "quadrupole_coupling_size_MHz": 168, "highest_NQR_line_MHz": 84.1}, "Sb1": {"Vzz_1e21_V_per_m2": -12.7, "asymmetry": 0.0, "isotope": "121Sb", "quadrupole_coupling_size_MHz": 166, "highest_NQR_line_MHz": 49.9}, "Sb2": {"Vzz_1e21_V_per_m2": 10.7, "asymmetry": 0.12, "isotope": "121Sb", "quadrupole_coupling_size_MHz": 140, "highest_NQR_line_MHz": 42.0}}}, "structure": {"cell": {"a": 4.747, "c": 11.381}, "sites": [["Ba", "2g", 0, 0.5, 0.2644], ["Mg", "1a", 0, 0, 0], ["Au", "1c", 0.5, 0.5, 0.5], ["Au", "1d", 0, 0, 0.5], ["Au", "2g", 0, 0.5, 0.8723], ["Sb", "1b", 0.5, 0.5, 0], ["Sb", "2g", 0, 0.5, 0.6321]], "relaxed_in": "r²SCAN+rVV10", "starting_structure": "a calculated one from the Alexandria database"}, "ground_state": {"method": "r²SCAN+rVV10", "program": "dft", "energy_above_hull_meV_per_atom": 91, "magnetic_order": "none"}, "notes_on_the_results": {"notes": ["By Löwdin's projections in the DFT code, Au1's d orbitals hold 9.70 electrons, and dxy + dx²−y² − (dxz + dyz)/2 − dz² is +0.02, with z along the axis of Vzz; Au2's d orbitals hold 9.70 electrons, and dxy + dx²−y² − (dxz + dyz)/2 − dz² is +0.02, with z along the axis of Vzz; Au3's d orbitals hold 9.70 electrons, and dxy + dx²−y² − (dxz + dyz)/2 − dz² is −0.01, with z along the axis of Vzz. These counts move charge from anions to cations, so they compare only between sites with like neighbours, and to about 0.03 electron. A positive imbalance makes Vzz more positive, but uneven p orbitals, which aren't counted, often outweigh it.", "The gradient at Au1, Au2 and Au3 is less sure than the known error says. Those of linear gold(I) were 11 to 38% too small, and those of square-planar gold(III) up to 1.9 mm/s off, most of all where the measured one is near zero.", "At Ba, Mg, Sb1 and Sb2, a coarser mesh of k-points may change the gradient by up to a quarter, or by 0.04 × 10²¹ V/m² where it is small.", "Where the asymmetry is near 1, Vzz's sign and axis say little."]}, "run_times": {"this_property": ["r²SCAN+rVV10 single point with electric field gradients (10 atoms, 1,440 k-points): 4.0 min on 4 vCPUs (Intel Xeon).", "r²SCAN+rVV10 single point with electric field gradients on a coarser k-mesh as a check (10 atoms, 726 k-points): 61 s on 4 vCPUs (Intel Xeon).", "r²SCAN+rVV10 single point (10 atoms, 384 k-points): 39 s on 4 vCPUs (AMD EPYC).", "Together these used 23 vCPU-minutes."]}}